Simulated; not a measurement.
{"formula": "BaSi7N10", "space_group": "Pc", "property": "second-order optical susceptibility", "method": {"name": "r²SCAN perturbation theory to third order, for the electrons at low frequency with the ions held", "program": "The DFT code for the response for the crystal's structure, with our own scripts for the figures over directions", "known_error": "In our tests on 17 crystals with gaps over 1.5 eV in r²SCAN, a main entry was typically 15% from the one measured with infrared light and at worst 3 times it, in NaNO₂, and small entries were far rougher."}, "notes": ["The response has local fields but no excitons, and keeps r²SCAN's own gap, which is about 4.6 eV on its k-mesh, though a mesh can miss the band edges.", "d is half of χ⁽²⁾, in Voigt's notation with x along a, y along b and z normal to both. Symmetry, and Kleinman's at low frequency, gives the entries that aren't listed, and all change sign in the inverted crystal.", "A powder's d is Kurtz and Perry's root mean square over orientations, which ignores phase matching. The largest d is a size, without its sign.", "Miller's ratio is the powder's d over the cube of the mean linear susceptibility.", "The remaining notes are on the crystal's structure and ground state.", "The gap in r²SCAN is typically 20 to 30% too narrow, by our tests."], "values": {"powder_d_pm_per_V": 0.89, "largest_d_with_pump_and_harmonic_polarised_alike_pm_per_V": 1.87, "light_polarised_for_that_d": "at θ = 46° from z and φ = 0° from x", "d_pm_per_V": {"d31": -0.96, "d13": -0.85, "d12": 0.67, "d32": 0.27, "d33": 0.13, "d11": 0.0}, "refractive_indices_for_light_polarised": {"at θ = 28° from z and φ = 0° from x": 2.015, "along b": 2.022, "at θ = 62° from z and φ = 180° from x": 2.031}, "miller_ratio_pm_per_V": 0.03}, "structure": {"cell": {"a": 6.873, "b": 6.718, "c": 9.626, "beta": 106.22}, "sites": [["Ba", "2a", 0.0003, 0.0947, 0.0009], ["Si", "2a", 0.1103, 0.3759, 0.3648], ["Si", "2a", 0.2932, 0.3655, 0.6798], ["Si", "2a", 0.4202, 0.0269, 0.3442], ["Si", "2a", 0.476, 0.3713, 0.9851], ["Si", "2a", 0.603, 0.0276, 0.6563], ["Si", "2a", 0.6635, 0.3814, 0.2888], ["Si", "2a", 0.8508, 0.3939, 0.5996], ["N", "2a", 0.0718, 0.3885, 0.5407], ["N", "2a", 0.2154, 0.159, 0.3417], ["N", "2a", 0.2559, 0.4156, 0.8487], ["N", "2a", 0.3913, 0.1324, 0.6963], ["N", "2a", 0.4616, 0.4629, 0.1487], ["N", "2a", 0.5137, 0.1171, 0.0003], ["N", "2a", 0.6379, 0.1307, 0.307], ["N", "2a", 0.6744, 0.4996, 0.9486], ["N", "2a", 0.8009, 0.1678, 0.6546], ["N", "2a", 0.881, 0.4223, 0.2352]], "relaxed_in": "r²SCAN", "starting_structure": "a calculated one from the Materials Project"}, "ground_state": {"method": "r²SCAN", "program": "dft", "energy_above_hull_meV_per_atom": 0, "magnetic_order": "none"}, "notes_on_the_results": {"notes": ["The structure was relaxed with older ones."]}, "run_times": {"this_property": ["r²SCAN DFPT Raman tensors and χ⁽²⁾ with their ground state (36 atoms, 18 k-points, further k-points of its own for the field's response): 7.0 min on 16 vCPUs (Intel Xeon)."]}}